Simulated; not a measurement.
{"formula": "LiBaNiF6", "space_group": "Cc", "property": "relaxed structure and formation energy", "method": {"name": "r²SCAN+U (U = 2.4 eV on Ni)", "program": "dft", "known_error": "On oxides and halides with a U in our tests, it missed measured formation enthalpies by 0.03 eV per atom and volumes by 1% on average. Its competing phases and elements may have used any of our builds. Put on one zero, their energies agreed within 0.13 meV per atom in nine of ten, but about one magnetic run in fifty ended in another state."}, "notes": ["A learned potential took the relaxation's first steps, and DFT finished it. No distortion of lower symmetry was looked for, except any that an order of spins or orbitals brings, so the crystal may be unstable against one.", "The hull is built from a list of measured and predicted phases of these elements, in the same method. Most of those were relaxed by a learned potential and then loosely by DFT, which in a few left the potential's cell as it was.", "The energies of the metals with a U, and of O₂, F₂ and Cl₂, each have a shift that is fitted to measured formation enthalpies.", "In our tests on fluorides of Cr and Co, the method favoured the metal's higher valence by about 0.2 eV per metal atom, which bears on the energy above the hull.", "A label such as F1 counts that element's sites, in the structure's order.", "The formation energy is relative to bcc Li, bcc Ba, Ni's fitted energy and F₂'s fitted energy.", "Our list of phases has no other structure of this formula, so none was compared.", "In our tests on five chlorides and bromides, the gap in r²SCAN with a U was up to 1.5 eV too narrow. We have tested no fluoride, whose gap may be several eV too narrow.", "r²SCAN+U can choose the wrong magnetic order, or give one to a crystal that really has none.", "With a U, an order of the d orbitals can distort a crystal far more than it really does."], "caution": "Some of these results are doubtful; see the notes after them.", "values": {"formation_energy_eV_per_atom": -2.961, "energy_above_hull_meV_per_atom": 47, "band_gap_eV": 1.37, "gap_is_direct": false, "least_direct_gap_eV": 1.4, "density_g_per_cm3": 4.08, "volume_Å3_per_atom": 14.32, "magnetic_order": "ferromagnetic", "kind_of_order_is_decided_in_this_method": false, "net_moment_μB_per_formula_unit": 1.0, "dimensions_of_bonding": 3, "is_polar": true, "nearest_neighbours_Å": {"Ni–F": 1.8, "Li–F": 1.95, "Ba–F": 2.55}, "neighbours": {"Li": "6 F at 1.95 to 2.18 Å [LiF₆ octahedron, uneven bonds, angles 71 to 107°]", "Ba": "6 F at 2.55 to 2.62 Å [BaF₆ octahedron, angles 77 to 105°; 1 more F at 3.33 Å]", "Ni": "6 F at 1.80 to 2.02 Å [NiF₆ octahedron, uneven bonds, angles 83 to 99°]", "F1, F2, F4, F5 and F6": "1 Ni at 1.81 to 2.02 Å, 1 Li at 1.95 to 2.04 Å and 1 Ba at 2.55 to 2.62 Å", "F3": "1 Ni at 1.80 Å, 1 Li at 2.18 Å and 1 Ba at 2.62 Å"}, "shortest_distances_of_other_pairs_Å": {"Li–Ni": 2.94, "Li–Ba": 3.95, "Ba–Ni": 3.96}, "lowest_mixture_of_other_formulas": [{"formula": "BaNiF5", "space_group": "P2_12_12_1", "share_of_atoms": 0.778, "formation_energy_eV_per_atom": -2.958, "structure_is_by_analogy": true}, {"formula": "LiF", "space_group": "Fm-3m", "share_of_atoms": 0.222, "formation_energy_eV_per_atom": -3.182, "structure_is_from": "the Materials Project"}], "energy_above_that_mixture_meV_per_atom": 47}, "structure": {"cell": {"a": 5.051, "b": 9.178, "c": 11.127, "beta": 91.58}, "sites": [["Li", "4a", 0, 0.1557, 0], ["Ba", "4a", 0.0028, 0.4993, 0.2459], ["Ni", "4a", 0.0132, 0.1692, 0.499], ["F", "4a", 0.1409, 0.019, 0.4095], ["F", "4a", 0.1944, 0.3112, 0.3932], ["F", "4a", 0.2174, 0.3233, 0.9047], ["F", "4a", 0.3126, 0.1884, 0.592], ["F", "4a", 0.3498, 0.1959, 0.0899], ["F", "4a", 0.4077, 0.4939, 0.1092]], "relaxed_in": "r²SCAN+U (U = 2.4 eV on Ni)", "before_relaxation": {"source": "a calculated one from the Open Quantum Materials Database", "space_group": "P-31c", "cell": {"a": 5.056, "c": 10.348}, "sites": [["Li", "2c", "1/3", "2/3", 0.25], ["Ba", "2b", 0, 0, 0], ["Ni", "2d", "2/3", "1/3", 0.25], ["F", "12i", 0.0097, 0.3998, 0.6441]]}}, "notes_on_the_results": {"notes": ["The lowest orders that were compared lie within 1 meV per magnetic atom of each other, so in this method the crystal would order only below about 10 K, if at all, unless other pairs of spins couple more strongly.", "The crystal's relaxation began in space group P-31c with 18 atoms in the primitive cell, and didn't keep that symmetry.", "Through its 6 F, Li shares edges with 3 Ni, and corners with 6 Ba. Through its 6 F, Ba shares corners with 6 Li and 6 Ni. Through its 6 F, Ni shares edges with 3 Li, and corners with 6 Ba.", "The magnetic order is undecided, since the lowest states are too close to rank with confidence.", "The gap depends on the order: in r²SCAN+U and on the same k-points, another state, with opposed spins and no net moment, has a gap that is 0.07 eV wider.", "Occupations of the d shells' natural orbitals, out of 1 for each spin, with U = 2.4 eV on Ni: Ni, majority 1.00 × 3, 0.99, 0.46 and minority 1.00 × 3, 0.30, 0.20.", "The electrons with a U may settle in several states, and this is the lowest that a search found in this cell. The orbitals with a U have less symmetry than the starting structure, and the atoms were free to follow.", "The band gap is indirect, from a point near k = (0.16, 0, 0.23) to the zone-boundary point k = (0.5, 0.5, 0). Both edges of the gap belong to the majority spin. The least direct gap within one spin lies at a point near k = (0.3, 0.04, 0.4). Here k is in the reciprocal axes of the conventional cell."]}, "run_times": {"relaxation_and_ground_state": ["The learned potential PET-OMat, first guess at the structure, which DFT may not use (18 atoms): 10 s on 4 vCPUs (AMD EPYC).", "r²SCAN+U single point, 6 runs (18 atoms, 48 k-points, spin-polarised): 56 s to 4.7 min each on 4 vCPUs (Intel Xeon), summing to 14 min.", "r²SCAN+U search for the lowest filling of the orbitals, 5 runs (18 atoms, 12 k-points, spin-polarised, light settings): 46 s to 11 min each on 4 vCPUs (Intel Xeon), summing to 36 min.", "r²SCAN+U single point, 20 runs (18 atoms): from 18 s (30 k-points, light settings) to 3.2 min (108 k-points, spin-polarised, light settings) on 4 vCPUs (Intel Xeon), summing to 21 min.", "r²SCAN+U single point, 16 runs (spin-polarised): from 13 s (36 atoms, 16 k-points, light settings) to 96 s (36 atoms, 54 k-points, light settings) on 16 vCPUs (Intel Xeon), summing to 11 min.", "r²SCAN+U relaxation, 5 runs (18 atoms, spin-polarised): from 15 s (48 k-points, 5 steps) to 99 s (75 k-points, 15 steps) on 16 vCPUs, summing to 4.5 min.", "r²SCAN+U single point with band energies, 3 runs (18 atoms, 160 k-points, spin-polarised): from 49 s (bands at 15 k-points) to 76 s (bands at 99 k-points) on 16 vCPUs (Intel Xeon), summing to 3.3 min.", "Together these used 9.7 vCPU-hours."]}}